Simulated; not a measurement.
{"material": "amorphous Si₅₉Ba₂₈Mg₁₃ oxide", "nominal_atomic_percent": {"Ba": 10.81, "Mg": 5.02, "O": 61.39, "Si": 22.78}, "how_its_cells_were_made": "The learned potential PET-MAD-S 1.6 cooled 6 melts of about 101 atoms (starting temperature 3700 to 4000 K) at 81 to 89 K/ps, with its pressure corrected to DFT's, to 45% of their starting temperature, and then to 300 K in a few ps. VASP, in r²SCAN+rVV10 without spin, then relaxed each glass's atoms and volume at 0 K. Springs kept the hot anions from pairing. So fast a quench leaves more disorder than a real glass has, and the composition may really crystallise or unmix.", "cell": "Number 6 of 6. One cell's values scatter about the glass's.", "atoms_in_the_cell": {"Ba": 11, "Mg": 5, "O": 62, "Si": 23}, "structure": {"method": "A learned potential's quench, last relaxed in r²SCAN+rVV10 by our DFT code.", "cubic_cell_side_angstrom": 11.423, "positions_angstrom": {"Ba": [[3.8, 6.81, 9.09], [7.31, 3.74, 8.2], [8.72, 1.52, 0.91], [1.35, 11.13, 1.55], [10.98, 5.67, 6.03], [7.41, 3.37, 4.02], [0.91, 3.75, 0.94], [5.96, 10.99, 8.6], [1.98, 8.58, 5.84], [5.72, 5.41, 1.01], [7.94, 7.44, 4.0]], "Mg": [[3.87, 9.55, 11.38], [3.37, 2.47, 3.59], [9.6, 10.04, 8.81], [4.51, 8.56, 2.92], [0.34, 7.25, 3.02]], "O": [[3.94, 4.29, 6.96], [4.0, 10.13, 1.81], [3.23, 2.89, 9.13], [6.43, 4.81, 5.96], [5.46, 2.02, 10.59], [7.86, 4.93, 10.36], [0.37, 7.06, 10.28], [5.03, 4.65, 9.86], [1.75, 6.34, 4.38], [5.46, 11.05, 3.64], [10.48, 8.17, 0.96], [1.84, 9.02, 9.24], [8.33, 1.01, 3.93], [4.09, 11.31, 5.89], [7.96, 5.46, 2.31], [4.51, 8.52, 4.82], [10.27, 6.01, 3.31], [10.87, 8.75, 8.29], [8.97, 1.0, 6.59], [2.78, 11.2, 8.13], [7.39, 6.71, 8.44], [9.3, 0.39, 9.59], [8.14, 9.4, 0.48], [6.14, 8.26, 1.84], [2.58, 4.13, 2.98], [4.01, 1.35, 1.99], [11.23, 1.92, 5.53], [9.46, 3.6, 6.52], [9.85, 3.55, 2.19], [11.11, 8.56, 4.48], [6.22, 3.0, 1.66], [1.84, 8.58, 2.31], [1.46, 11.31, 5.86], [2.74, 2.03, 6.7], [1.26, 6.26, 1.4], [1.34, 6.91, 7.82], [10.21, 5.6, 0.65], [5.02, 2.03, 4.62], [10.84, 2.02, 8.17], [9.27, 7.25, 10.23], [11.15, 11.16, 3.93], [4.52, 8.97, 7.54], [8.01, 9.26, 8.13], [5.27, 2.06, 7.7], [6.79, 7.27, 10.95], [6.7, 0.1, 5.84], [4.56, 6.65, 6.6], [0.4, 11.29, 9.35], [11.08, 1.98, 10.89], [6.71, 8.11, 6.22], [2.7, 10.94, 10.73], [9.31, 9.48, 2.85], [1.71, 1.39, 3.68], [3.85, 3.23, 0.38], [10.34, 10.84, 0.87], [4.31, 5.2, 4.46], [5.69, 9.56, 10.85], [3.31, 7.7, 0.15], [9.05, 7.2, 6.43], [9.04, 10.19, 5.27], [3.6, 6.66, 2.5], [6.01, 0.5, 1.09]], "Si": [[4.89, 5.18, 5.98], [0.66, 0.82, 4.73], [8.27, 0.24, 5.31], [4.92, 11.39, 2.16], [9.54, 5.13, 2.13], [6.66, 8.69, 0.36], [10.74, 1.13, 9.58], [9.57, 9.52, 1.22], [10.21, 9.84, 4.18], [5.33, 0.51, 5.02], [5.18, 2.07, 0.87], [2.78, 0.42, 6.66], [10.49, 6.97, 11.26], [2.94, 5.56, 3.62], [4.38, 3.25, 10.24], [0.64, 7.91, 8.87], [3.88, 2.8, 7.6], [5.09, 8.19, 6.28], [10.13, 2.17, 6.72], [7.92, 7.86, 7.35], [7.86, 6.46, 10.0], [2.43, 7.34, 1.44], [1.89, 10.65, 9.39]]}}, "density": {"method": "The volume that VASP's r²SCAN+rVV10 gave after the learned potential's quench.", "known_error": "It was 4% from the measured density (root mean square) in 45 oxide glasses and dense films.", "g_per_cm3": 3.64}, "thermal_conductivity": {"method": "Calculated by the harmonic theory of Allen and Feldman, in r²SCAN+rVV10 without spin, by our plane-wave PAW DFT code. That relaxed the cell's atoms again at its volume, to 0.003 eV/Å, and found its force constants by perturbation theory, at 500 eV and Γ. They were interpolated to 4×4×4 wavevectors, with the long-ranged forces of the Born charges. A mode's diffusivity sums its couplings to the others by the heat flux, and we gave that sum's delta function a Gaussian's standard deviation of 1.3 meV, which is four spacings of the lower half of the modes. The modes have Bose–Einstein statistics, and the structure is frozen at every temperature. Anharmonicity, the long free paths of sound waves, any electrons' heat and a film's interfaces are left out.", "known_error": "It usually reads low, and it failed its check on films. For about 55 bulk oxide glasses at room temperature, it gave a median 0.8 of the measured value, and 0.65 to 1.1 for eight in ten. About a quarter of those were measured as diffusivities, which we multiplied by our own heat capacities. For 19 oxide and nitride films the median was 0.8 too, but that range was 0.5 to 1.6, and it predicted the changes between one laboratory's films no better than assuming none. In–Zn and In–Ga–Zn oxides read 0.45 to 0.75, and no oxide of Hf or Zr could be checked. Other temperatures are nearly unchecked, and the cold values can be much lower still, as Si₃N₄'s was at 100 K.", "at_300_k_w_per_m_k": 0.626, "along_x_y_and_z_at_300_k_w_per_m_k": [0.622, 0.558, 0.698], "by_temperature_w_per_m_k": {"100 K": 0.356, "150 K": 0.461, "200 K": 0.534, "250 K": 0.587, "300 K": 0.626, "400 K": 0.681, "500 K": 0.715, "600 K": 0.737}}, "dielectric_response": {"method": "Perturbation theory in r²SCAN+rVV10 by our DFT code, on a shifted 2×2×2 mesh, with the ions' part from the harmonic modes at Γ. One soft mode can dominate that part in a cell.", "known_error": "These weren't themselves checked against measurements. In 356 oxide cells both constants were a median 2% above those of a method in VASP, whose static constant erred by about 25% against measured oxides. That one was 1.6 to 1.8 times too high for five of nine films with much La or Zr, and only 0.4 to 0.6 of the four highest measured constants, those of Nb₂O₅, SrTa₂O₆, LaLuO₃ and a bismuth borate.", "electronic_dielectric_constant": 2.66, "static_dielectric_constant": 8.88, "mean_born_charges_e": {"Ba": 2.62, "Mg": 2.0, "O": -1.77, "Si": 3.09}}, "run_times": ["r²SCAN+rVV10 relaxation, perturbation theory with a field and Allen–Feldman sums in our DFT code (101 atoms): 584 s on 16 vCPUs (AMD EPYC)."]}